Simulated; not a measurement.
{"formula": "HfTiTa14", "space_group": "Cmmm", "property": "Bader charges", "method": {"name": "r²SCAN, with Bader's analysis of the density", "program": "our DFT code", "known_error": "In our tests on over 100 crystals, our DFT code's and VASP's mean charges of an element differed by 0.01 e in the median, and by about 0.3 e at most, in perchlorates, where our DFT code's match a calculation with all the electrons."}, "notes": ["Sites are numbered by element in the order of the structure's list, and are given only where an element's atoms differ by 0.05 e or more.", "A Bader charge is not an oxidation state: in a salt it's usually smaller, and in an alloy it also counts how the atoms share the space.", "Our own script averages the atoms' charges, and gives any maximum of the density on a bond between two like atoms of a non-metal or metalloid to those atoms.", "Electrons between the atoms, as in an electride, count as an atom's unless the density has a maximum there.", "The values leave out spin–orbit coupling."], "values": {"mean_charges_e": {"Hf": 0.82, "Ti": 1.04, "Ta": -0.13}, "charges_of_unlike_sites_e": {"Ta1": -0.02, "Ta2": -0.02, "Ta3": -0.42, "Ta4": 0.05, "Ta5": -0.11, "Ta6": -0.16}, "mean_basin_volumes_Å3": {"Hf": 15.6, "Ti": 11.5, "Ta": 18.9}}, "structure": {"cell": {"a": 6.617, "b": 9.4, "c": 9.359}, "sites": [["Hf", "2a", 0, 0, 0], ["Ti", "2b", 0.5, 0, 0], ["Ta", "2c", 0.5, 0, 0.5], ["Ta", "2d", 0, 0, 0.5], ["Ta", "4e", 0.25, 0.25, 0], ["Ta", "4f", 0.25, 0.25, 0.5], ["Ta", "8n", 0, 0.2493, 0.2483], ["Ta", "8o", 0.2552, 0, 0.2568]], "relaxed_in": "r²SCAN", "starting_structure": "a calculated one from the Alexandria database"}, "ground_state": {"method": "r²SCAN", "program": "our DFT code", "energy_above_hull_meV_per_atom": 58, "magnetic_order": "none"}, "run_times": {"this_property": ["Our DFT code, r²SCAN single point with Bader charges (16 atoms, 768 k-points): 73 s on 16 vCPUs (Intel Xeon)."]}}